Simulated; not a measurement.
{"property": "capture of carriers at a defect's level", "host": "rutile GeO₂", "formula": "GeO2", "space_group": "P4_2/mnm", "defect": "Tc on a site of Ge", "symbol": "Tc_Ge", "level": "(0/-1)", "series": ["Capture at the levels of Tc_Ge in rutile GeO₂", "Capture at the (0/-1) level of Tc_Ge in rutile GeO₂, alone and with a neighbouring defect", "Capture at the (0/-1) level of defects on a site of Ge in rutile GeO₂", "Capture at the (0/-1) level of Tc on a cation's site, in several hosts"], "method": "Every value is calculated by DFT, and not measured, in our plane-wave PAW DFT code. Each is under its method's name: the screened hybrid HSE06; DD-r²SCAN, which is r²SCAN with a share of 1/ε∞ = 0.249 of unscreened exact exchange; the middle-range hybrid HISS; or plain r²SCAN, whose gap is too narrow. The cell has 144 sites, on r²SCAN's lattice, with one mean-value k-point and smooth cutoffs centred on 510 eV (HSE06 and HISS) and 540 eV (DD-r²SCAN and r²SCAN). Each charge's start came from a search of many sites, shapes and spins in r²SCAN and HSE06. HSE06 relaxed those starts. To find two states that a downhill path joins, one charge's structure is then given the other charge and relaxed. Each method relaxed both states at those spins, and followed each along the line through the minima, with closed shells kept unpolarised. Lower electronic states were searched for at both minima's structures, and not at the other points. The points take a looser SCF tolerance than the default, which moved a test's energy by under 0.2 meV. Where the carrier leaves its orbital on the defect, the difference of the two curves is extended as a straight line. Levels have Kumagai and Oba's correction (Phys. Rev. B 89, 195205), and count from that method's own band edges. The ions beyond the cell are added, as a second vibration that a point charge displaces, to the relaxation energies, Huang–Rhys factors, light, barriers and cross-sections. Cross-sections follow Alkauskas, Yan and Van de Walle (Phys. Rev. B 90, 075202), on each method's anharmonic curves. All take HSE06's electron–phonon coupling with the bands within 26 meV of the edge, uncorrected for the cell's charge, and a point charge's Sommerfeld factor at HSE06's harmonic mean mass. That analysis is by our own code. There is no spin–orbit coupling, dispersion term, vibrational entropy or narrowing of the gap by vibrations.", "lab_check": {"result": "This kind missed most of the marks that were set before it was compared with measurements. Only its levels passed. The figures are HSE06's, mostly for Si, Ge and GaN, and no gate oxide or silicon nitride was checked.", "levels": "Passed in HSE06 and DD-r²SCAN, and missed in the other two. 55 of 57 were found, and missed by 0.13 eV on average (10% of the gap), and by up to 0.67. DD-r²SCAN's missed by 0.13, HISS's by 0.18 and r²SCAN's by 0.28. Differences within a host missed by 0.14 eV, which is 90% of their mean size, though those over 0.2 eV had the right sign in 93% of pairs. The only three in oxides (Ga₂O₃ and ZnO) were all about 0.4 eV too shallow (34 to 71% of their depth). HSE06's gaps of GaN and AlN are 8% too narrow, and the other hybrids' 5 to 16% too wide. Oxides' gaps may be further off.", "relaxation_energies": "Missed. 20 were too large by 0.17 eV on average (53% of the measured mean), as an offset and not a factor, and the other hybrids' were larger still. In GaN about 0.07 eV of that comes from how the measured ones are defined. Changes within a host were good to 28%, and those over 0.1 eV had the right sign in 96% of pairs. Ten phonon energies were 37% too low, largely as they leave out the ions beyond the cell.", "light": "Missed. All 16 energies were too low, by 0.45 eV on average (17%; DD-r²SCAN's missed by 12% and HISS's by 11%) and by up to 1.3 in ZnO, though changes over 0.2 eV within a host all had the right sign. Ten widths in GaN were within 11% on average, but their order was unreliable.", "cross_sections": "Missed badly. 30 of 44 got a value. The 16 that release under three times their relaxation energy were off by a median factor of 10, and by up to 10⁵. The other 14 were off by a median factor of about 6,000, and by up to 10¹⁰ or more, nearly all too low, as were all 7 at attractive centres.", "barriers": "Missed. The cross-sections' own had a value for only 11, which missed by 0.02 eV on average, or as much as their size. Of the 16 classical barriers on the curves, 8 were under 0.1 eV, and the rest were 0.12 to 2.3 eV. So a high barrier or a small cross-section here doesn't show that the real capture is slow."}, "known_error": "A random sample, of 69 levels of 25 defects, was repeated in HSE06 in a cell about twice as large, at one k-point. In gaps over 2 eV the levels moved by 0.3% of the gap on average, the relaxation energies by 1.5% of their mean and the barriers by 5% of theirs. In narrower gaps those were 1.3%, 7% and 27%, the last mostly in a few cases. Cross-sections typically moved under twofold, but at worst by over 10⁵ (in Ge). By the later, fuller set of those repeats, about one in nine distances between the minima, and one in seven Huang–Rhys factors, moved by 10% or more. Searching 26 crossings in all coordinates changed their barriers by about 20% of their mean, and lowered 5 by over 0.1 eV. In a small cell, VASP's HSE06 repeated 172 sums of the two relaxation energies to 0.3% of their mean in the wider gaps, and to 0.5% in the narrower. In one more it ended in another electronic state, and was 55% higher. A barrier that rests on an extended curve is rough. Searching 47 defects again, with three times the random moves, found a state that was over 0.1 eV lower at 5 of their 154 stable charges (3%), all in oxides.", "definitions": "Q is the mass-weighted distance along the straight line from the higher charge's minimum (x = 0) to the lower's (x = 1). A charge's relaxation energy is its energy at the other's structure above its own minimum. Its phonon energy is from the cell's curvature along Q about that minimum, and its Huang–Rhys factor counts the phonons in its relaxation. A barrier on the curves is the least classical energy at which the two states meet, with the carrier at its band's edge. Tunnelling or a crossing off the line can make a real activation energy far lower, and a repulsive centre's field adds to it. Marcus's is (released − λ)²/4λ, for the mean relaxation energy λ, where the two are within twofold. A capture is inverted if it releases more than the final charge's relaxation energy. Light's energies are vertical ones, between the level and that band's edge. They're given where they lie in the gap and both charges keep the carrier on the defect, and don't show that it glows. A width is at half height, for a Gaussian. It takes one vibration along the line for all those in the cell, and so is narrower than they would give wherever soft and stiff ones both take part. A cross-section is for direct capture by many phonons alone, into one final structure, and is the coefficient over √(3kT/m), with the density-of-states mass. It leaves out capture through excited or hydrogen-like states, other vibrations, Auger capture and light, so a real one can be far larger. The carrier is taken to be in its band, though many oxides trap holes by themselves. A host's atom between the sites, with an empty site beside it, has sometimes just swung aside by about 1 Å, with its bonds whole. A small v is a vacancy.", "notes_with_values_in_HSE06_unless_they_name_another_method": ["Some of these results are doubtful; see the notes after them."], "band_gap_eV": {"HSE06": 3.77, "DD-r²SCAN": 5.0, "HISS": 5.04, "r²SCAN": 2.5}, "level_above_valence_band_eV": {"HSE06": 3.53, "DD-r²SCAN": 4.21, "HISS": 4.09, "r²SCAN": 2.8}, "distance_between_the_minima_u½Å": {"HSE06": 0.81, "DD-r²SCAN": 0.84, "HISS": 0.85, "r²SCAN": 0.76}, "longest_move_of_an_atom_Å": {"HSE06": 0.04, "DD-r²SCAN": 0.05, "HISS": 0.05, "r²SCAN": 0.04}, "part_of_each_relaxation_energy_from_ions_beyond_the_cell_eV": 0.32, "states": [{"charge": 0, "net_spin_μB": 3, "structure_in_HSE06": "One Tc lies on a 6-fold site of Ge, with 6 O at 1.97 to 1.98 Å.", "relaxation_energy_eV": {"HSE06": 0.69, "DD-r²SCAN": 0.73, "HISS": 0.77, "r²SCAN": 0.63}, "phonon_energy_meV": {"HSE06": 69, "DD-r²SCAN": 70, "HISS": 72, "r²SCAN": 66}, "Huang_Rhys_factor": {"HSE06": 8.9, "DD-r²SCAN": 9.4, "HISS": 9.8, "r²SCAN": 8.1}}, {"charge": -1, "net_spin_μB": 2, "structure_in_HSE06": "One Tc lies on a 6-fold site of Ge, with 6 O at 2.00 to 2.01 Å.", "relaxation_energy_eV": {"HSE06": 0.67, "DD-r²SCAN": 0.72, "HISS": 0.75, "r²SCAN": 0.58}, "phonon_energy_meV": {"HSE06": 68, "DD-r²SCAN": 69, "HISS": 71, "r²SCAN": 65}, "Huang_Rhys_factor": {"HSE06": 8.7, "DD-r²SCAN": 9.3, "HISS": 9.6, "r²SCAN": 7.5}}], "electron_capture": {"reaction": "Tc_Ge(0) + e⁻ → Tc_Ge(-1)", "centre": "neutral", "energy_released_eV": {"HSE06": 0.24, "DD-r²SCAN": 0.79, "HISS": 0.95, "r²SCAN": -0.29}, "barrier_on_the_curves_eV": {"HSE06": 0.07, "DD-r²SCAN": 0.0, "HISS": 0.01}, "Marcus's_barrier_eV": {"HSE06": 0.07, "DD-r²SCAN": 0.0, "HISS": 0.01, "r²SCAN": 0.33}, "emitted_light_eV": {"DD-r²SCAN": 0.07, "HISS": 0.2}, "absorbed_light_that_frees_the_carrier_eV": {"HSE06": 0.93, "DD-r²SCAN": 1.52, "HISS": 1.72, "r²SCAN": 0.33}, "doubts_on_the_cross_section": "With the coupling at Tc_Ge(0) instead, HSE06 gives 1.1e-16 cm².", "direct_multiphonon_cross_section_at_300_K_cm²": {"HSE06": 5.2e-18, "DD-r²SCAN": 5.8e-17, "HISS": 4.9e-17, "r²SCAN": 4.1e-23}, "its_range_among_the_hybrids_in_decades": 1.0, "in_HSE06": {"coupling_eV_per_u½Å": 0.0093, "coupling_taken_at": "Tc_Ge(-1)", "Sommerfeld_factor_at_300_K": 1.0, "coefficient_at_300_K_cm³_per_s": 1.2e-10, "cross_section_cm²": {"150 K": 6.4e-18, "450 K": 5.2e-18}, "its_activation_energy_near_300_K_eV": 0.0}}, "hole_capture": {"reaction": "Tc_Ge(-1) + h⁺ → Tc_Ge(0)", "centre": "attractive", "energy_released_eV": {"HSE06": 3.53, "DD-r²SCAN": 4.21, "HISS": 4.09, "r²SCAN": 2.8}, "barrier_on_the_curves_eV": {"HSE06": "over 2.5", "DD-r²SCAN": "over 2.5", "HISS": "over 2.5"}, "Marcus's_barrier_eV": {"HSE06": "over 2.5", "DD-r²SCAN": "over 2.5", "HISS": "over 2.5", "r²SCAN": 1.99}, "emitted_light_eV": {"HSE06": 2.84, "DD-r²SCAN": 3.48, "HISS": 3.32, "r²SCAN": 2.17}, "its_width_at_0_K_eV": {"HSE06": 0.55, "DD-r²SCAN": 0.57, "HISS": 0.58, "r²SCAN": 0.53}, "absorbed_light_that_frees_the_carrier_eV": {"DD-r²SCAN": 4.93, "HISS": 4.84}, "doubts_on_the_cross_section": "In HSE06 the capture releases over three times its relaxation energy, where one vibration gives far too little, and other routes usually take over. The coupling along the line is very weak, as it is where symmetry forbids it, so other vibrations, or a band just past the edge, may carry the capture. An attractive centre often captures much faster through its hydrogen-like states.", "direct_multiphonon_cross_section_at_300_K_cm²": {"HSE06": "under 1e-24", "DD-r²SCAN": "under 1e-24", "HISS": "under 1e-24", "r²SCAN": "under 1e-24"}, "in_HSE06": {"coupling_eV_per_u½Å": 0.0, "coupling_taken_at": "Tc_Ge(0)", "Sommerfeld_factor_at_300_K": 14.0}}, "agreement_between_methods": {"the_level_lies": {"in the gap's upper half": "HSE06, DD-r²SCAN and HISS", "outside the gap": "r²SCAN"}, "the_lower_barrier_on_the_curves_is": {"the electron's": "HSE06, DD-r²SCAN, HISS and r²SCAN"}, "the_electron's_capture_is": {"not inverted": "HSE06 and r²SCAN", "inverted": "DD-r²SCAN and HISS"}, "the_hole's_capture_is": {"inverted": "HSE06, DD-r²SCAN, HISS and r²SCAN"}, "range_of_λ_among_the_hybrids_as_percent_of_its_mean": 11}, "atoms_in_HSE06": {"orbital_that_takes_the_carrier": "By Löwdin's projections at x = 0.5 and one k-point, which can make like atoms differ, it has 86% on Tc1 (mostly d), and 1% on the half of the atoms that is furthest from the defect.", "bonds_and_near_distances_that_change_most_Å_from_0_to_-1": ["Ge2–O4 1.895 → 1.847", "Ge4–O3 1.895 → 1.847", "Ge3–O1 1.895 → 1.847", "Ge1–O2 1.895 → 1.847", "O4–Tc1 1.966 → 2.006", "O1–Tc1 1.966 → 2.006"], "columns": "atom | place at x = 0, in Å from the defect's middle | move to x = 1, in Å | moments at x = 0 and 1, in μB | Bader charges likewise", "nearest_atoms": ["Tc1 | 0.00 0.00 0.00 | 0.00 0.00 0.00 | 2.35 1.61 | 2.27 1.85", "O1 | -0.88 -0.88 -1.53 | -0.01 -0.01 -0.04 | 0.09 0.05 | -1.26 -1.28", "O2 | 0.88 0.88 -1.53 | 0.01 0.01 -0.04 | 0.09 0.05 | -1.26 -1.28", "O3 | -0.88 -0.88 1.53 | -0.01 -0.01 0.04 | 0.09 0.05 | -1.26 -1.28", "O4 | 0.88 0.88 1.53 | 0.01 0.01 0.04 | 0.09 0.05 | -1.26 -1.28", "O5 | 1.40 -1.40 0.00 | 0.02 -0.02 0.00 | 0.07 0.06 | -1.26 -1.28", "O6 | -1.40 1.40 0.00 | -0.02 0.01 0.00 | 0.07 0.06 | -1.26 -1.28", "Ge1 | 2.21 2.21 -1.45 | -0.02 -0.02 0.00 | 0.01 0.00 | 2.63 2.63", "Ge2 | 2.21 2.21 1.45 | -0.02 -0.02 0.00 | 0.01 0.00 | 2.64 2.63", "Ge3 | -2.21 -2.21 -1.45 | 0.02 0.02 0.00 | 0.01 0.00 | 2.63 2.63", "Ge4 | -2.21 -2.21 1.45 | 0.02 0.02 0.00 | 0.01 0.00 | 2.63 2.63"]}, "curves_in_HSE06": {"columns": "x | Q in u½Å | the cell's energy in eV above its own minimum, of Tc_Ge(0) | of Tc_Ge(-1). Brackets mark a point that the curve leaves out, as one charge's electrons are changing their state there or before it, and a dash one that wasn't obtained.", "points": ["-2.66 | -2.15 | 2.600 | –", "-1.95 | -1.58 | 1.400 | –", "-1.28 | -1.03 | 0.600 | (1.586)", "-0.62 | -0.50 | 0.140 | 0.910", "0.00 | 0.00 | 0.000 | 0.350", "0.25 | 0.20 | 0.023 | 0.198", "0.50 | 0.40 | 0.092 | 0.088", "0.75 | 0.61 | 0.207 | 0.022", "1.00 | 0.81 | 0.368 | 0.000", "1.63 | 1.31 | 0.976 | 0.142", "2.29 | 1.85 | 1.935 | 0.603", "2.96 | 2.39 | 3.240 | 1.403", "3.66 | 2.96 | 4.961 | 2.604"]}, "host_crystal": {"primitive_cell_Å": ["0.0000 0.0000 2.8701", "4.4116 0.0000 0.0000", "0.0000 4.4116 0.0000"], "supercell_matrix": [[3, 0, 2], [-3, 2, 0], [-3, 0, 2]], "nearest_image_Å": 12.3, "means_over_directions_in_r²SCAN": {"optical_permittivity": 4.02, "static_permittivity": 13.1, "mean_longitudinal_optical_phonon_meV": 91}, "masses_of_one_band_and_valley_in_HSE06": {"electron": {"density_of_states": 0.27, "harmonic_mean": 0.27}, "hole": {"density_of_states": 1.3, "harmonic_mean": 1.3}}}, "notes_on_the_results": {"notes_with_values_in_HSE06_unless_they_name_another_method": ["In r²SCAN the level lies outside the gap, so one of the two charges would give up its carrier to a band."]}, "run_times": ["HSE06 relaxation and search for lower electronic states in our DFT code, 3 runs (144 atoms): 22 to 28 s each on one H100.", "HSE06 in our DFT code: both charges' relaxations, the points of both curves, and the searches for lower electronic states (144 atoms): 186 s on one H100.", "HSE06 relaxation of the perfect supercell, and band edges in the primitive cell, in our DFT code (144 atoms): 15 s on one H100.", "HSE06 electron–phonon couplings with the band edges in our DFT code (144 atoms): 145 s on one H100.", "DD-r²SCAN in our DFT code: both charges' relaxations, the points of both curves, and the searches for lower electronic states (144 atoms): 213 s on one H100.", "DD-r²SCAN relaxation of the perfect supercell, and band edges in the primitive cell, in our DFT code (144 atoms): 16 s on one H100.", "HISS in our DFT code: both charges' relaxations, the points of both curves, and the searches for lower electronic states (144 atoms): 233 s on one H100.", "HISS relaxation of the perfect supercell, and band edges in the primitive cell, in our DFT code (144 atoms): 26 s on one H100.", "r²SCAN in our DFT code: both charges' relaxations, the points of both curves, and the searches for lower electronic states (144 atoms): 764 s on 32 vCPUs (AMD EPYC 9755).", "r²SCAN relaxation of the perfect supercell, and band edges in the primitive cell, in our DFT code (144 atoms): 33 s on 32 vCPUs (Intel Xeon)."]}